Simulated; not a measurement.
{"material": "amorphous SiO₂/largely crystalline HfO₂ with an oxide layer of 75% Ac and 25% Ga", "family": "dipole layers between amorphous silica and largely crystalline hafnia", "design": {"dopant": "Ac", "codopant": "Ga", "share": 25}, "added_cations_1e14_per_cm2": {"Ac": 5.44, "Ga": 1.81}, "method": "Learned potentials made this structure. NEP89 quenched the two films, and PET-MAD relaxed them, and then, with every mass set to 25 u, melted the middle of the stack at 5000 K, held it at 3200 K for 4.5 ps, cooled it to 1400 K in 9 ps and then to 100 K, and relaxed it. r²SCAN at 500 eV (PAW, Γ point, dipole correction) then relaxed it for up to 12 steps, towards 0.12 eV/Å. Atoms tagged 0 stayed where the potentials put them, and those tagged 2 moved as one body. The undoped stacks' and crystalline oxides' values were calculated beforehand in the DFT code, with the same PAW files. A threshold shift is the vacuum step of a blank, which is the same stack with a layer of HfO₂, less this stack's.", "check_against_measurements": "This method missed its check: for six elements, differences between mean shifts were 0.32 V off, where 0.25 was allowed and predicting no change gives 0.44. That supports a large change's direction, and not its size. The other quantities are unchecked. No measured shift was compared for Ac. No measured shift was compared for Ga.", "limits": "There is no silicon channel, gate metal or fixed charge, and the layer was put at the interface by hand. The potentials have no explicit long-range electrostatics. PET-MAD's energies favour large dipoles more than r²SCAN's do, so it probably exaggerates differences between layers. The slab's free faces can set its gap. The melt's height is fixed by an assumed volume for each oxide, which the added thickness mostly repeats.", "note": "This is one small glass. Its step scatters from glass to glass by 0.6 to 1.2 V, depending on the layer, so only the mean of many is a prediction. A state's shares are as the DFT code divides it among the atoms, and another division would give other shares.", "zero_of_the_shifts": "The blank only adds HfO₂ to HfO₂, which should shift nothing, yet its vacuum step lies 0.26 ± 0.05 V from that of the stack with no layer, for an unknown cause. So the zero of these shifts is unsure by about that much, and those from the blank were mostly more negative than the measured ones.", "threshold_shift_of_all_cells_V": {"mean": -0.491, "standard_error": 0.072, "cells": 126, "mean_from_the_stack_with_no_layer": -0.238}, "r2SCAN": {"vacuum_step_hafnia_less_silica_eV": -1.984, "slab_gap_eV": 3.69, "highest_filled_state_shares": {"O": 0.95, "Si": 0.04, "Hf": 0.0, "Ac": 0.01, "Ga": 0.0}, "lowest_empty_state_shares": {"O": 0.39, "Si": 0.0, "Hf": 0.6, "Ac": 0.0, "Ga": 0.0}, "threshold_shift_V": 0.089, "largest_force_left_eV_per_angstrom": 0.975, "dopants": {"Ac": {"effective_coordination_number": 5.87, "oxygen_bond_angstrom": 2.572, "share_of_its_oxygens_on_Si": 0.67, "share_of_its_oxygens_on_Hf": 0.37}, "Ga": {"effective_coordination_number": 4.5, "oxygen_bond_angstrom": 1.918, "share_of_its_oxygens_on_Si": 0.09, "share_of_its_oxygens_on_Hf": 0.82}}, "Si_O_Si_bridges": 39, "oxygens_on_one_Si": 18, "O_O_bonds": 0}, "structure_from_the_learned_potentials": {"cell_angstrom": [10.5, 10.5, 30.0], "elements": "O O O O Si Si O Si Si Si Si O O Si O O O O Si O O O Si O O O Si Si O Si Si Si Si O O O O Si O O O Si O Si O O O O Si O O O O O O Si Si O Si O O O O O Si O O O O Si O O Hf O O O O O O O O O O O O O O Hf O Hf O Hf O O Hf O O O O O Hf Hf O Hf O O O O O Hf O Hf Hf Hf O Hf O Hf O Hf O O O O O O Hf Hf Hf O Hf O O O Hf Hf Hf O O O O Hf Hf O O Ac O O O Ac O O Ac O Ac Ac Ga O O O Ac Ga O O", "tags": "11100110101111110100100100100100010101110111101110000011010011101010010111211112112221122211221212112121222222211222121212121112221211212112111211111111111111111111", "positions_angstrom": [[1.341, 3.28, 10.857], [0.708, 4.964, 13.853], [4.604, 2.678, 16.802], [1.158, 9.436, 7.512], [10.282, 9.322, 8.318], [8.166, 6.7, 11.787], [1.387, 5.802, 11.324], [3.871, 9.848, 6.826], [4.647, 4.155, 17.457], [7.702, 5.45, 6.778], [3.592, 0.282, 9.719], [4.421, 6.577, 11.226], [9.189, 5.53, 12.05], [0.879, 9.159, 13.268], [8.601, 8.104, 11.12], [7.899, 5.234, 15.098], [6.388, 6.367, 6.578], [2.394, 9.553, 12.787], [8.786, 3.986, 9.171], [4.925, 8.612, 6.656], [10.24, 4.666, 9.461], [4.45, 1.598, 9.148], [5.206, 7.167, 7.339], [8.063, 0.272, 11.266], [5.641, 7.363, 8.904], [8.546, 9.056, 5.738], [4.399, 6.731, 12.83], [4.771, 2.083, 7.634], [7.656, 3.997, 6.043], [1.206, 4.729, 10.123], [1.164, 9.407, 5.9], [3.706, 4.853, 8.234], [9.131, 0.048, 6.141], [4.935, 4.897, 9.347], [3.899, 6.18, 7.299], [8.148, 3.351, 10.517], [9.299, 10.493, 7.771], [6.874, 6.275, 14.452], [3.892, 2.761, 11.699], [4.656, 8.328, 13.126], [9.624, 7.906, 7.858], [9.177, 9.632, 11.123], [2.937, 6.337, 13.399], [7.87, 2.33, 15.143], [4.366, 9.94, 10.905], [0.422, 7.996, 5.492], [2.332, 0.945, 10.485], [6.908, 6.112, 10.91], [5.534, 6.242, 10.088], [3.931, 3.467, 7.402], [6.352, 2.299, 7.502], [4.395, 0.877, 6.591], [0.125, 0.099, 5.434], [2.744, 9.601, 5.641], [6.511, 7.466, 15.502], [2.399, 2.211, 11.594], [9.46, 7.758, 6.222], [10.134, 9.816, 12.457], [7.792, 2.586, 6.848], [8.871, 6.288, 6.002], [5.501, 5.84, 13.642], [7.304, 2.86, 13.687], [7.661, 7.213, 13.299], [8.246, 1.367, 5.859], [4.018, 9.726, 12.532], [8.867, 2.793, 8.06], [1.612, 1.917, 12.98], [2.251, 5.004, 8.933], [7.91, 5.144, 8.383], [1.377, 6.115, 12.93], [3.472, 9.816, 8.414], [10.29, 9.574, 9.903], [1.996, 2.461, 18.749], [3.178, 9.525, 20.878], [1.473, 9.503, 24.563], [3.171, 7.741, 18.966], [0.396, 6.112, 20.673], [8.436, 0.712, 19.071], [3.191, 5.912, 20.83], [6.715, 6.004, 24.565], [0.633, 7.852, 18.934], [5.821, 7.622, 18.734], [1.787, 7.752, 22.746], [9.531, 9.508, 24.513], [9.527, 6.012, 24.52], [4.604, 5.492, 16.636], [8.458, 4.409, 18.844], [5.568, 0.755, 24.134], [4.318, 4.262, 22.553], [8.16, 6.008, 23.044], [5.649, 9.546, 20.442], [4.534, 7.758, 20.431], [4.318, 0.755, 22.548], [7.043, 4.257, 22.75], [7.126, 6.063, 19.233], [7.042, 0.756, 22.749], [8.371, 6.001, 20.883], [4.274, 6.015, 24.511], [8.347, 9.452, 20.914], [8.711, 2.575, 20.767], [5.572, 4.256, 24.137], [4.574, 0.836, 20.391], [7.042, 7.757, 22.752], [4.584, 4.201, 20.488], [1.791, 0.755, 22.746], [9.57, 0.756, 22.559], [9.529, 2.506, 24.514], [6.716, 9.507, 24.566], [1.788, 4.259, 22.74], [2.906, 9.504, 23.03], [4.274, 9.507, 24.503], [7.186, 9.516, 19.098], [1.82, 9.69, 19.31], [0.325, 0.754, 24.14], [9.569, 4.259, 22.56], [5.567, 7.756, 24.138], [9.731, 7.464, 16.182], [0.326, 4.255, 24.141], [0.66, 7.551, 13.2], [0.323, 7.753, 24.144], [3.226, 0.736, 18.878], [1.472, 6.001, 24.564], [6.887, 9.639, 17.094], [1.472, 2.508, 24.557], [0.349, 9.535, 20.725], [0.711, 1.116, 19.491], [7.387, 2.5, 19.051], [2.908, 6.006, 23.032], [8.158, 9.506, 23.042], [4.275, 2.507, 24.502], [9.724, 4.405, 20.476], [6.716, 2.506, 24.561], [5.94, 0.951, 18.681], [3.245, 2.562, 20.814], [8.16, 2.506, 23.04], [9.74, 7.853, 20.475], [2.907, 2.508, 23.028], [5.879, 2.569, 20.546], [0.839, 4.086, 19.296], [9.57, 7.753, 22.56], [5.72, 5.965, 20.654], [1.834, 6.061, 19.217], [5.833, 0.877, 16.616], [4.317, 7.755, 22.55], [9.458, 2.654, 15.051], [10.113, 4.878, 16.035], [1.533, 2.528, 16.889], [4.309, 10.332, 16.03], [7.293, 0.767, 15.089], [9.687, 3.298, 12.523], [0.637, 9.721, 14.76], [3.421, 4.224, 18.672], [6.129, 1.937, 11.725], [5.905, 4.283, 18.609], [4.435, 7.875, 16.638], [8.365, 9.029, 15.054], [0.759, 7.927, 16.996], [7.368, 2.552, 16.761], [4.627, 0.5, 13.254], [1.531, 6.18, 17.181], [2.284, 0.994, 15.217], [9.685, 0.597, 20.561], [1.807, 9.409, 17.227], [8.339, 7.736, 18.952]]}, "structure_after_r2SCAN": {"cell_angstrom": [10.5, 10.5, 30.0], "elements": "O O O O Si Si O Si Si Si Si O O Si O O O O Si O O O Si O O O Si Si O Si Si Si Si O O O O Si O O O Si O Si O O O O Si O O O O O O Si Si O Si O O O O O Si O O O O Si O O Hf O O O O O O O O O O O O O O Hf O Hf O Hf O O Hf O O O O O Hf Hf O Hf O O O O O Hf O Hf Hf Hf O Hf O Hf O Hf O O O O O O Hf Hf Hf O Hf O O O Hf Hf Hf O O O O Hf Hf O O Ac O O O Ac O O Ac O Ac Ac Ga O O O Ac Ga O O", "tags": "11100110101111110100100100100100010101110111101110000011010011101010010111211112112221122211221212112121222222211222121212121112221211212112111211111111111111111111", "positions_angstrom": [[1.308, 3.14, 10.654], [0.798, 4.795, 13.774], [4.314, 3.13, 16.261], [1.158, 9.436, 7.512], [10.282, 9.322, 8.318], [8.16, 6.698, 11.769], [1.465, 5.64, 11.288], [3.871, 9.848, 6.826], [4.358, 4.6, 16.945], [7.702, 5.45, 6.778], [3.651, 0.265, 9.697], [4.399, 6.64, 11.167], [9.222, 5.567, 12.004], [1.083, 8.894, 13.05], [8.583, 8.121, 11.118], [7.652, 5.343, 15.242], [6.388, 6.367, 6.578], [2.383, 9.148, 12.095], [8.786, 3.986, 9.171], [4.925, 8.612, 6.656], [10.225, 4.669, 9.452], [4.45, 1.598, 9.148], [5.206, 7.167, 7.339], [8.175, 0.275, 11.546], [5.641, 7.363, 8.904], [8.546, 9.056, 5.738], [4.378, 6.743, 12.766], [4.771, 2.083, 7.634], [7.656, 3.997, 6.043], [1.204, 4.641, 10.066], [1.164, 9.407, 5.9], [3.706, 4.853, 8.234], [9.131, 0.048, 6.141], [4.928, 4.9, 9.347], [3.899, 6.18, 7.299], [8.092, 3.338, 10.466], [9.299, 10.493, 7.771], [6.764, 6.401, 14.45], [3.79, 2.75, 11.68], [4.609, 8.354, 13.116], [9.624, 7.906, 7.858], [9.24, 9.606, 11.214], [2.948, 6.309, 13.356], [7.634, 2.862, 14.835], [4.555, 10.015, 10.855], [0.422, 7.996, 5.492], [2.35, 0.839, 10.434], [6.9, 6.12, 10.896], [5.536, 6.245, 10.075], [3.931, 3.467, 7.402], [6.352, 2.299, 7.502], [4.395, 0.877, 6.591], [0.125, 0.099, 5.434], [2.744, 9.601, 5.641], [6.359, 7.687, 15.375], [2.337, 2.13, 11.48], [9.46, 7.758, 6.222], [10.206, 9.648, 12.591], [7.792, 2.586, 6.848], [8.871, 6.288, 6.002], [5.482, 5.884, 13.564], [7.235, 3.444, 13.359], [7.63, 7.209, 13.266], [8.246, 1.367, 5.859], [3.913, 9.677, 12.37], [8.867, 2.793, 8.06], [1.446, 1.806, 12.794], [2.251, 5.004, 8.933], [7.91, 5.144, 8.383], [1.425, 5.958, 12.868], [3.472, 9.816, 8.414], [10.272, 9.591, 9.921], [1.634, 3.194, 18.408], [2.862, 10.25, 20.414], [1.155, 10.195, 24.049], [2.802, 8.608, 18.467], [0.061, 6.801, 20.24], [8.137, 1.35, 18.642], [2.869, 6.636, 20.261], [6.397, 6.697, 24.052], [0.282, 8.511, 18.461], [5.45, 8.261, 18.211], [1.469, 8.445, 22.233], [9.212, 10.2, 24.0], [9.209, 6.704, 24.007], [4.276, 5.892, 16.079], [8.164, 5.046, 18.324], [5.25, 1.447, 23.621], [4.0, 4.954, 22.039], [7.842, 6.7, 22.53], [5.32, 10.181, 19.988], [4.206, 8.436, 19.881], [3.999, 1.447, 22.034], [6.725, 4.949, 22.236], [6.795, 6.711, 18.63], [6.724, 1.448, 22.236], [8.029, 6.653, 20.352], [3.955, 6.707, 23.998], [8.008, 10.1, 20.439], [8.33, 3.305, 20.31], [5.253, 4.949, 23.624], [4.22, 1.461, 19.886], [6.723, 8.449, 22.239], [4.296, 4.84, 19.965], [1.472, 1.447, 22.232], [9.252, 1.449, 22.046], [9.211, 3.198, 24.001], [6.398, 10.199, 24.052], [1.47, 4.951, 22.227], [2.587, 10.196, 22.516], [3.956, 10.2, 23.989], [6.868, 10.16, 18.643], [1.443, 10.373, 18.817], [0.007, 1.447, 23.627], [9.251, 4.951, 22.047], [5.249, 8.448, 23.625], [9.503, 8.057, 15.698], [0.008, 4.948, 23.628], [0.63, 7.345, 13.073], [0.005, 8.446, 23.631], [2.836, 1.453, 18.415], [1.154, 6.694, 24.05], [6.78, 10.259, 16.637], [1.154, 3.201, 24.044], [-0.008, 10.225, 20.216], [0.339, 1.992, 19.248], [7.07, 3.127, 18.573], [2.59, 6.698, 22.519], [7.84, 10.199, 22.528], [3.957, 3.199, 23.988], [9.392, 5.108, 19.947], [6.398, 3.198, 24.048], [5.632, 1.515, 18.26], [2.89, 3.269, 20.365], [7.842, 3.198, 22.527], [9.399, 8.502, 19.951], [2.589, 3.2, 22.514], [5.514, 3.204, 20.064], [0.488, 4.944, 18.658], [9.252, 8.446, 22.046], [5.413, 6.588, 20.084], [1.476, 6.876, 18.712], [5.563, 1.344, 16.189], [3.999, 8.447, 22.036], [9.255, 2.887, 14.874], [10.045, 5.235, 15.839], [1.19, 3.279, 16.553], [4.016, 10.701, 16.002], [6.839, 1.368, 14.554], [9.668, 3.274, 12.386], [1.52, 9.368, 14.583], [3.184, 4.714, 18.181], [6.076, 1.988, 11.797], [5.625, 4.823, 18.068], [3.984, 8.226, 16.004], [7.93, 9.406, 14.606], [0.566, 8.7, 16.234], [7.089, 2.976, 16.433], [4.195, 0.462, 13.262], [1.491, 7.088, 16.667], [2.179, 1.511, 15.1], [9.354, 1.278, 20.096], [0.933, 10.466, 16.887], [7.988, 8.386, 18.468]]}, "run_times": ["melt and quench of 2 cells with the learned potential PET-MAD, 64 runs (164 atoms): 3,773 to 7,438 s each on 4 vCPUs (AMD EPYC).", "r²SCAN relaxation, 128 runs (164 atoms): 340 to 8,489 s each on 16 vCPUs (AMD EPYC, Intel Xeon).", "HSE06 single point, 4 runs (164 atoms): 819 to 1,460 s each on 16 vCPUs (AMD EPYC)."]}